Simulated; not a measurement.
{"formula": "Na2ScInS4", "space_group": "P2/m", "property": "electric field gradients and quadrupole couplings", "method": {"name": "r²SCAN", "program": "dft", "known_error": "In our tests on 74 crystals, 83 quadrupole couplings of various elements lay typically 10% from the measured ones, and within 25% four times in five, though small ones can be far off."}, "notes": ["The gradients are for atoms at rest. Vzz is the tensor's principal value of largest size. A coupling is the size of eQVzz/h, for the isotope's tabulated quadrupole moment Q (Stone, IAEA, INDC(NDS)-0833, 2021). A site's number counts its element's sites in the structure's order.", "Spin–orbit coupling is left out, which can move the gradients at and beside In. In our tests it moved some heavy elements' by next to nothing, and Bi's in Bi₂Se₃ by over half.", "The remaining notes are on the crystal's structure and ground state.", "The gap in r²SCAN is typically 20 to 30% too narrow, by our tests."], "structure": {"cell": {"a": 6.59, "b": 3.785, "c": 6.973, "beta": 108.65}, "sites": [["Na", "1a", 0, 0, 0], ["Na", "1e", 0.5, 0.5, 0], ["Sc", "1f", 0, 0.5, 0.5], ["In", "1g", 0.5, 0, 0.5], ["S", "2m", 0.2337, 0, 0.7195], ["S", "2n", 0.2586, 0.5, 0.2809]], "relaxed_in": "r²SCAN", "starting_structure": "a calculated one from the Alexandria database"}, "values": {"sites": {"Na1": {"Vzz_1e21_V_per_m2": -0.3, "asymmetry": 0.09, "isotope": "23Na", "quadrupole_coupling_size_MHz": 0.755, "highest_NQR_line_MHz": 0.378}, "Na2": {"Vzz_1e21_V_per_m2": -0.28, "asymmetry": 0.0, "isotope": "23Na", "quadrupole_coupling_size_MHz": 0.708, "highest_NQR_line_MHz": 0.354}, "Sc": {"Vzz_1e21_V_per_m2": 0.64, "asymmetry": 0.39, "isotope": "45Sc", "quadrupole_coupling_size_MHz": 3.38, "highest_NQR_line_MHz": 0.713}, "In": {"Vzz_1e21_V_per_m2": 2.55, "asymmetry": 0.41, "Vzz_axis": "towards a neighbouring S", "isotope": "115In", "quadrupole_coupling_size_MHz": 47.6, "highest_NQR_line_MHz": 7.82}, "S1": {"Vzz_1e21_V_per_m2": 3.62, "asymmetry": 0.12, "isotope": "33S", "quadrupole_coupling_size_MHz": 6.08, "highest_NQR_line_MHz": 3.05}, "S2": {"Vzz_1e21_V_per_m2": -4.51, "asymmetry": 0.5, "isotope": "33S", "quadrupole_coupling_size_MHz": 7.56, "highest_NQR_line_MHz": 3.93}}}, "ground_state": {"method": "r²SCAN", "program": "dft", "energy_above_hull_meV_per_atom": 18, "magnetic_order": "none"}, "notes_on_the_results": {"notes": ["By Löwdin's projections, In's p orbital along the axis of Vzz holds 0.53 electrons, and the two across it 0.53 each on average. These counts move charge from anions to cations, so they compare only between sites with like neighbours, and to about 0.03 electron. In our tests an imbalance of under 0.2 electron followed the gradient poorly."]}, "run_times": {"this_property": ["r²SCAN single point with electric field gradients (8 atoms, 240 k-points): 15 s on 4 vCPUs (Intel Xeon).", "r²SCAN single point (8 atoms, 240 k-points): 18 s on 4 vCPUs (Intel Xeon).", "Together these used 2.2 vCPU-minutes."]}}